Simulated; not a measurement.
{"formula": "InSbS", "space_group": "C2/m", "property": "quasiparticle band gap", "method": {"name": "G₀W₀ from r²SCAN, without phonons or spin–orbit coupling, but for the values that name the coupling", "program": "dft", "known_error": "In our tests on 16 semiconductors with heavy atoms, none an oxide, G₀W₀ from r²SCAN missed the measured band gap by 0.2 eV on average without spin–orbit coupling, and by 0.13 with it."}, "notes": ["For the gap with spin–orbit coupling, each band edge is moved as the coupling moves it in r²SCAN.", "The DFT code gives the quasiparticle levels, and our own scripts extrapolate them in plane waves and k-points and interpolate them onto a denser mesh of k-points.", "Coordinates of k are in the reciprocal axes of the conventional cell."], "caution": "The crystal's structure or ground state is in some doubt; see the notes after the results.", "values": {"band_gap_eV": 1.65, "gap_type": "indirect", "valence_top_at": "zone-boundary point k = (1, 0, −0.5)", "conduction_bottom_at": "near k = (0.5, 0, 0.17)", "least_direct_gap_eV": 2.08, "least_direct_gap_at": "near k = (0.48, 0, 0.17)", "numerical_error_eV": 0.06, "quasiparticle_weight_at_valence_top": 0.77, "quasiparticle_weight_at_conduction_bottom": 0.79, "gap_between_the_same_states_in_r²SCAN_eV": 1.16, "gap_between_the_same_states_with_bare_exchange_eV": 5.6, "band_gap_with_spin_orbit_eV": 1.59, "least_direct_gap_with_spin_orbit_eV": 1.95}, "structure": {"cell": {"a": 12.235, "b": 3.984, "c": 7.87, "beta": 112.81}, "sites": [["In", "4i", 0.176, 0, 0.1063], ["Sb", "4i", 0.1584, 0, 0.448], ["S", "4i", 0.3891, 0, 0.1122]], "relaxed_in": "r²SCAN+rVV10", "starting_structure": "a calculated one from the Alexandria database"}, "ground_state": {"method": "r²SCAN+rVV10", "program": "dft", "energy_above_hull_meV_per_atom": 57, "band_gap_eV": 1.13, "band_gap_with_spin_orbit_eV": 1.07, "magnetic_order": "none"}, "notes_on_the_results": {"notes": ["G₀W₀ starts from r²SCAN without rVV10, whose gap on this structure is 1.16 eV.", "On 80 k-points, with the screening and the empty bands cut off at 100 eV, G₀W₀'s gap is an unconverged 1.60 eV. Extrapolating the mesh, from 48 and 80 points, changes that by +0.02 eV. Extrapolating the basis, by runs with harder PAW files and cutoffs of up to 260 eV on a coarser mesh, and by a remainder that is fitted to higher cutoffs in small cells, changes it by +0.02 eV. An edge lies between the mesh's points, where the correction is interpolated. The numerical error is about ±0.06 eV, mostly from the basis.", "The remaining notes are on the crystal's structure and ground state.", "The crystal lies 57 meV per atom above another structure of this formula, one from our own calculations in space group Pnma."]}, "run_times": {"this_property": ["G₀W₀@r²SCAN quasiparticle energies with their ground state, 2 runs (6 atoms, 435 bands, 100 eV screening cutoff): 11 s (48 k-points) and 16 s (80 k-points) on 16 vCPUs (AMD EPYC).", "G₀W₀@r²SCAN quasiparticle energies with their ground state, 4 runs (6 atoms, 3 k-points): from 7 s (435 bands, 100 eV screening cutoff) to 33 s (1,731 bands, 260 eV screening cutoff) on 4 vCPUs (AMD EPYC), summing to 69 s.", "r²SCAN+rVV10 single point with band energies, 2 runs (6 atoms, 60 k-points): 8 s (bands at 3 k-points) and 10 s (bands at 33 k-points) on 4 vCPUs (Intel Xeon).", "r²SCAN single point, 2 runs (6 atoms): 3 s (60 k-points) and 10 s (240 k-points) on 4 vCPUs.", "r²SCAN single point with band energies (6 atoms, 60 k-points, bands at 114 k-points): 4 s on 16 vCPUs (AMD EPYC).", "r²SCAN single point with band energies, 4 runs (6 atoms, 60 k-points): from 3 s (bands at 11 k-points) to 8 s (bands at 3 k-points) on 4 vCPUs, summing to 20 s.", "r²SCAN+SOC single point with band energies (6 atoms, 60 k-points, with a search for the band edges over many further k-points): 11 s on 4 vCPUs (AMD EPYC 9R45).", "Together these used 17 vCPU-minutes."]}}